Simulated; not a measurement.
{"formula": "Co2PdTe3", "space_group": "P2_1/m", "property": "Bader charges", "method": {"name": "r²SCAN+rVV10, with Bader's analysis of the density", "program": "our DFT code", "known_error": "In our tests on over 100 crystals, our DFT code's and VASP's mean charges of an element differed by 0.01 e in the median, and by about 0.3 e at most, in perchlorates, where our DFT code's match a calculation with all the electrons."}, "notes": ["Sites are numbered by element in the order of the structure's list, and are given only where an element's atoms differ by 0.05 e or more.", "A Bader charge is not an oxidation state: in a salt it's usually smaller, and in an alloy it also counts how the atoms share the space.", "Our own script averages the atoms' charges, and gives any maximum of the density on a bond between two like atoms of a non-metal or metalloid to those atoms.", "Electrons between the atoms, as in an electride, count as an atom's unless the density has a maximum there.", "The values leave out spin–orbit coupling.", "The remaining notes are on the crystal's structure and ground state.", "r²SCAN+rVV10 can give a metal moments that are too large, or that the real one lacks, and can choose the wrong order.", "r²SCAN puts the magnetic metals Cr, Fe and Co too low in energy beside many of their compounds, so this crystal's energy above the hull may be too high."], "values": {"mean_charges_e": {"Co": 0.29, "Pd": -0.2, "Te": -0.13}, "charges_of_unlike_sites_e": {"Te1": -0.17, "Te2": -0.11, "Te3": -0.12}, "mean_basin_volumes_Å3": {"Co": 12.4, "Pd": 17.3, "Te": 30.8}}, "structure": {"cell": {"a": 7.46, "b": 3.753, "c": 9.92, "beta": 104.09}, "sites": [["Co", "2e", 0.0387, 0.25, 0.4291], ["Co", "2e", 0.5903, 0.25, 0.0888], ["Pd", "2e", 0.2287, 0.25, 0.6988], ["Te", "2e", 0.5914, 0.25, 0.836], ["Te", "2e", 0.7199, 0.25, 0.4976], ["Te", "2e", 0.9399, 0.25, 0.1684]], "relaxed_in": "r²SCAN+rVV10", "starting_structure": "a calculated one from the Alexandria database"}, "ground_state": {"method": "r²SCAN+rVV10", "program": "our DFT code", "energy_above_hull_meV_per_atom": 133, "magnetic_order": "ferrimagnetic"}, "run_times": {"this_property": ["Our DFT code, r²SCAN+rVV10 single point with Bader charges (12 atoms, 330 k-points, spin-polarised): 2.0 min on 16 vCPUs (Intel Xeon)."]}}